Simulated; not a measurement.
{"series": "The (10-14)[1-210] symmetric tilt boundary in hcp crystals", "what_changes": "the crystal", "about": "These values are gathered from the members' own records, and the series may have further members that aren't given here. A pair of members is compared in the methods that have both. The methods disagree on it if two put it in opposite orders, each by more than any stated margin, and it's otherwise too close to tell if one is within that margin. Signs are counted likewise. A percentage is null where the mean size is within the margin. Agreement between methods doesn't show that they're right.", "quantities": [{"quantity": "the boundary's energy, in J/m²", "methods_and_checks": [{"for": ["Co"], "about": "DFT at 0 K in the DFT code, on the lowest form that a search with potentials found, but for any that was set aside. The parted faces keep the boundary's repeat, with no larger reconstruction, and may keep part of the boundary. This sort missed its lab check, of clean boundaries in metals. The median of three of our higher-energy boundaries stood for a polycrystal. The energies were measured hot, and ours are at 0 K. Works of separation are unchecked."}, {"for": ["Hf", "Os", "Re", "Ru", "Ti", "Zr"], "about": "DFT at 0 K in the DFT code, on the lowest form that a search with potentials found, but for any that was set aside. r²SCAN relaxed it, and PBEsol and RPBE are single points, scaled to their own bulk volumes. The parted faces keep the boundary's repeat, with no larger reconstruction, and may keep part of the boundary. This sort missed its lab check, of clean boundaries in metals. The median of three of our higher-energy boundaries stood for a polycrystal. The energies were measured hot, and ours are at 0 K. Works of separation are unchecked."}], "members": [{"member": "Co"}, {"member": "Hf", "note": "The grains are distorted even in their middles (an atom's neighbours lie up to 0.13 Å from their places), so the two boundaries interact. ", "r²SCAN": 0.87, "PBEsol": 0.808, "RPBE": 0.775}, {"member": "Os", "r²SCAN": 2.233, "PBEsol": 2.314, "RPBE": 2.05}, {"member": "Re", "r²SCAN": 1.396, "PBEsol": 1.498, "RPBE": 1.338}, {"member": "Ru", "r²SCAN": 1.865, "PBEsol": 1.972, "RPBE": 1.696}, {"member": "Ti", "note": "In our r²SCAN single points the ω phase lies about 15 meV an atom below hcp, so an ω-like core would be favoured. With all its atoms free, the cleaved cell's thin grains or its second boundary changed, and r²SCAN's work of separation was 3.15 J/m². So the half of it around that boundary was held, which can leave the work a few per cent high. The grains are distorted even in their middles (an atom's neighbours lie up to 0.14 Å from their places), so the two boundaries interact. ", "r²SCAN": 0.785, "PBEsol": 0.736, "RPBE": 0.71}, {"member": "Zr", "note": "In our r²SCAN single points the ω phase lies about 15 meV an atom below hcp, so an ω-like core would be favoured. With all its atoms free, the cleaved cell's thin grains or its second boundary changed, and r²SCAN's work of separation was 2.72 J/m². So the half of it around that boundary was held, which can leave the work a few per cent high. The grains are distorted even in their middles (an atom's neighbours lie up to 0.34 Å from their places), so the two boundaries interact. 59% of the cell's atoms fit neither grain, so this is a wide layer, perhaps of another phase, whose energy needn't be a sharp boundary's and may depend on the cell.", "r²SCAN": 0.676, "PBEsol": 0.599, "RPBE": 0.622}]}, {"quantity": "the work of separation, in J/m²", "methods_and_checks": [{"for": ["Co"], "about": "DFT at 0 K in the DFT code, on the lowest form that a search with potentials found, but for any that was set aside. The parted faces keep the boundary's repeat, with no larger reconstruction, and may keep part of the boundary. This sort missed its lab check, of clean boundaries in metals. The median of three of our higher-energy boundaries stood for a polycrystal. The energies were measured hot, and ours are at 0 K. Works of separation are unchecked."}, {"for": ["Hf", "Os", "Re", "Ru", "Ti", "Zr"], "about": "DFT at 0 K in the DFT code, on the lowest form that a search with potentials found, but for any that was set aside. r²SCAN relaxed it, and PBEsol and RPBE are single points, scaled to their own bulk volumes. The parted faces keep the boundary's repeat, with no larger reconstruction, and may keep part of the boundary. This sort missed its lab check, of clean boundaries in metals. The median of three of our higher-energy boundaries stood for a polycrystal. The energies were measured hot, and ours are at 0 K. Works of separation are unchecked."}], "members": [{"member": "Co"}, {"member": "Hf", "note": "The grains are distorted even in their middles (an atom's neighbours lie up to 0.13 Å from their places), so the two boundaries interact. ", "r²SCAN": 3.29, "PBEsol": 3.34, "RPBE": 2.75}, {"member": "Os", "r²SCAN": 5.38, "PBEsol": 5.72, "RPBE": 4.58}, {"member": "Re", "r²SCAN": 5.46, "PBEsol": 5.82, "RPBE": 4.74}, {"member": "Ru", "r²SCAN": 4.66, "PBEsol": 5.02, "RPBE": 3.86}, {"member": "Ti", "note": "In our r²SCAN single points the ω phase lies about 15 meV an atom below hcp, so an ω-like core would be favoured. With all its atoms free, the cleaved cell's thin grains or its second boundary changed, and r²SCAN's work of separation was 3.15 J/m². So the half of it around that boundary was held, which can leave the work a few per cent high. The grains are distorted even in their middles (an atom's neighbours lie up to 0.14 Å from their places), so the two boundaries interact. ", "r²SCAN": 3.54, "PBEsol": 3.94, "RPBE": 3.2}, {"member": "Zr", "note": "In our r²SCAN single points the ω phase lies about 15 meV an atom below hcp, so an ω-like core would be favoured. With all its atoms free, the cleaved cell's thin grains or its second boundary changed, and r²SCAN's work of separation was 2.72 J/m². So the half of it around that boundary was held, which can leave the work a few per cent high. The grains are distorted even in their middles (an atom's neighbours lie up to 0.34 Å from their places), so the two boundaries interact. 59% of the cell's atoms fit neither grain, so this is a wide layer, perhaps of another phase, whose energy needn't be a sharp boundary's and may depend on the cell.", "r²SCAN": 3.07, "PBEsol": 3.24, "RPBE": 2.64}]}, {"quantity": "the excess volume, in Å³/Å²", "methods_and_checks": [{"for": ["Co"], "about": "DFT at 0 K in the DFT code, on the lowest form that a search with potentials found, but for any that was set aside. The parted faces keep the boundary's repeat, with no larger reconstruction, and may keep part of the boundary. This sort missed its lab check, of clean boundaries in metals. The median of three of our higher-energy boundaries stood for a polycrystal. The energies were measured hot, and ours are at 0 K. Works of separation are unchecked."}, {"for": ["Hf", "Os", "Re", "Ru", "Ti", "Zr"], "about": "DFT at 0 K in the DFT code, on the lowest form that a search with potentials found, but for any that was set aside. r²SCAN relaxed it, and PBEsol and RPBE are single points, scaled to their own bulk volumes. The parted faces keep the boundary's repeat, with no larger reconstruction, and may keep part of the boundary. This sort missed its lab check, of clean boundaries in metals. The median of three of our higher-energy boundaries stood for a polycrystal. The energies were measured hot, and ours are at 0 K. Works of separation are unchecked."}], "members": [{"member": "Co"}, {"member": "Hf", "note": "The grains are distorted even in their middles (an atom's neighbours lie up to 0.13 Å from their places), so the two boundaries interact. ", "r²SCAN": 0.14}, {"member": "Os", "r²SCAN": 0.27}, {"member": "Re", "r²SCAN": 0.09}, {"member": "Ru", "r²SCAN": 0.28}, {"member": "Ti", "note": "In our r²SCAN single points the ω phase lies about 15 meV an atom below hcp, so an ω-like core would be favoured. With all its atoms free, the cleaved cell's thin grains or its second boundary changed, and r²SCAN's work of separation was 3.15 J/m². So the half of it around that boundary was held, which can leave the work a few per cent high. The grains are distorted even in their middles (an atom's neighbours lie up to 0.14 Å from their places), so the two boundaries interact. ", "r²SCAN": 0.08}, {"member": "Zr", "note": "In our r²SCAN single points the ω phase lies about 15 meV an atom below hcp, so an ω-like core would be favoured. With all its atoms free, the cleaved cell's thin grains or its second boundary changed, and r²SCAN's work of separation was 2.72 J/m². So the half of it around that boundary was held, which can leave the work a few per cent high. The grains are distorted even in their middles (an atom's neighbours lie up to 0.34 Å from their places), so the two boundaries interact. 59% of the cell's atoms fit neither grain, so this is a wide layer, perhaps of another phase, whose energy needn't be a sharp boundary's and may depend on the cell.", "r²SCAN": -0.02}]}]}